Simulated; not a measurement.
{"formula": "MgSeO3", "space_group": "Pnma", "property": "Seebeck coefficient against doping and temperature", "of": {"carriers": "electrons"}, "method": {"name": "Boltzmann equation at a constant relaxation time, on r²SCAN's bands with spin–orbit coupling", "program": "The DFT code and BoltzTraP2 26.3.1"}, "notes": ["BoltzTraP2 interpolated the bands from 166 k-points that symmetry leaves distinct, and misses further points near the edges by about 1 meV.", "Each mass is that of one parabolic band with as many electrons and the same conductivity or Seebeck coefficient.", "The values without an axis are for grains of all orientations side by side.", "While one sign of carrier conducts, the coefficient depends on how the relaxation time changes with energy, and not on its length. The second set of values has scattering in proportion to the density of states, which in doped crystals missed measurements by more, nearly always falling short, and sometimes had the wrong sign.", "The highest power factor is sought among the dopings of 10¹⁷ to 10²¹ per cm³ that give the coefficient the carriers' own sign, and leave the Fermi level within 0.5 eV of the gap.", "Doping only moves the Fermi level in the static crystal's bands, which is crude at 10²¹ per cm³. Phonon drag and polarons are left out, and whether the crystal can be so doped or so heated isn't calculated.", "The remaining notes are on the crystal's structure and ground state.", "A real form can lie above another if it is made at high pressure or temperature. DFT can also misrank two forms, as r²SCAN puts rutile above anatase, and hcp Co above bcc.", "The gap in r²SCAN is typically 20 to 30% too narrow, by our tests."], "caution": "Some of these results are doubtful; see the notes after them.", "values": {"net_doping_per_cm3": [1e+18, 1e+19, 1e+20, 1e+21], "seebeck_coefficient_microvolt_per_K": {"300 K": [-631, -433, -238, -75], "600 K": [-709, -511, -314, -129], "900 K": [-752, -554, -356, -165]}, "seebeck_coefficient_with_scattering_by_density_of_states_microvolt_per_K": {"300 K": [-594, -397, -205, -53], "600 K": [-672, -473, -277, -94], "900 K": [-711, -513, -315, -123]}, "seebeck_coefficient_by_axis_microvolt_per_K": {"a": {"300 K": [-635, -437, -242, -79], "600 K": [-717, -519, -322, -137], "900 K": [-763, -565, -367, -176]}, "b": {"300 K": [-624, -426, -232, -69], "600 K": [-699, -500, -303, -116], "900 K": [-737, -538, -340, -146]}, "c": {"300 K": [-644, -446, -250, -83], "600 K": [-725, -526, -329, -143], "900 K": [-772, -573, -376, -184]}}, "conductivity_over_relaxation_time_1e18_per_ohm_m_s": {"300 K": [0.018, 0.18, 1.8, 19], "600 K": [0.018, 0.18, 1.8, 18], "900 K": [0.017, 0.17, 1.7, 16]}, "conductivity_over_relaxation_time_by_axis_1e18_per_ohm_m_s": {"a": {"300 K": [0.015, 0.15, 1.5, 16], "600 K": [0.015, 0.15, 1.5, 15], "900 K": [0.015, 0.15, 1.5, 15]}, "b": {"300 K": [0.03, 0.3, 3.0, 27], "600 K": [0.028, 0.28, 2.7, 25], "900 K": [0.025, 0.25, 2.4, 22]}, "c": {"300 K": [0.011, 0.11, 1.1, 13], "600 K": [0.012, 0.12, 1.2, 13], "900 K": [0.012, 0.12, 1.2, 12]}}, "fermi_level_above_the_conduction_band_bottom_eV": {"300 K": [-0.13, -0.07, 0.0, 0.12], "600 K": [-0.3, -0.19, -0.06, 0.11], "900 K": [-0.5, -0.32, -0.14, 0.08]}, "conductivity_mass_in_electron_masses": {"300 K": [1.5, 1.5, 1.5, 1.5], "600 K": [1.5, 1.5, 1.5, 1.6], "900 K": [1.6, 1.6, 1.6, 1.7]}, "seebeck_mass_in_electron_masses": {"300 K": [2.9, 2.9, 2.9, 2.6], "600 K": [2.7, 2.7, 2.6, 2.5], "900 K": [2.5, 2.5, 2.5, 2.3]}, "highest_power_factor_over_relaxation_time_1e10_W_per_m_K2_s": {"300 K": 13, "600 K": 30, "900 K": 44}, "doping_at_that_power_factor_per_cm3": {"300 K": 3e+20, "600 K": 7e+20, "900 K": 1e+21}, "seebeck_coefficient_at_that_power_factor_microvolt_per_K": {"300 K": -145, "600 K": -154, "900 K": -168}, "gap_of_these_bands_eV": 4.65}, "structure": {"cell": {"a": 5.933, "b": 7.663, "c": 5.004}, "sites": [["Mg", "4a", 0, 0, 0], ["Se", "4c", 0.0224, 0.25, 0.4819], ["O", "4c", 0.0691, 0.25, 0.8208], ["O", "8d", 0.1825, 0.0787, 0.3619]], "relaxed_in": "r²SCAN", "starting_structure": "a calculated one from the Materials Project"}, "ground_state": {"method": "r²SCAN", "program": "dft", "energy_above_hull_meV_per_atom": 37, "magnetic_order": "none"}, "notes_on_the_results": {"notes": ["The bands have a gap of 4.65 eV, against a gap of 4.66 eV without spin–orbit coupling.", "Within 0.3 eV of their bottom, the conduction bands have minima at the zone-boundary point k = (0, 0.5, 0.5) (one valley, shared by 2 bands). Here k is in the reciprocal axes of the conventional cell. Valleys with a barrier of under 15 meV between them count as one.", "The remaining notes are on the crystal's structure and ground state.", "The crystal lies 37 meV per atom above another structure of this formula, one built by analogy with a form of NiSeO₃, in space group C2/c."], "on_the_method": {"known_error": "In our only tests with gaps over 1 eV in r²SCAN, on three oxides and TiCoSb, whose gaps reach 2.2 eV, it fell short of all 14 measured coefficients, typically by a third."}}, "run_times": {"this_property": ["r²SCAN+SOC single point with band energies, 3 runs (20 atoms, 54 k-points): from 19 s (bands at 26 k-points) to 53 s (bands at 138 k-points) on 16 vCPUs (AMD EPYC), summing to 97 s.", "BoltzTraP2, band interpolation and Boltzmann transport (20 atoms, 16 bands, 166 irreducible k-points): 7 s on 4 vCPUs (AMD EPYC).", "BoltzTraP2, band interpolation and search for valleys (20 atoms, 16 bands, 166 irreducible k-points): 4 s on 4 vCPUs (AMD EPYC).", "Together these used 27 vCPU-minutes."]}}